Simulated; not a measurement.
{"formula": "AuPbSb", "space_group": "P6_3mc", "property": "optical response and colour of a metal", "method": {"name": "r²SCAN+rVV10", "program": "dft", "known_error": "In our tests on 21 metals, its reflectance near 633 nm missed the measured one by 4 percentage points in the median, but by 19 to 28 in copper, TiN and AuAl₂, and in an earlier test by 38 in VN."}, "notes": ["The spectrum is that of independent particles, without local fields or spin–orbit coupling. The free electrons' damping isn't calculated, but taken as 0.1 eV. The transitions between bands are smeared by 0.1 eV, and their lifetimes, which would smooth peaks and dips, are left out.", "A reflectance is a flat surface's at normal incidence, and the colour is that of its mirror reflection in daylight. They and ε are means over polarisations. The film is free-standing and has that mean ε, and the sunlight is AM1.5G. The sphere is far smaller than the wavelength, and a value for a range is a mean over photon energy. The dip is the lowest clear local minimum from 390 to 750 nm, and its place is only rough.", "r²SCAN+rVV10 puts the filled d bands of Au too high, so any transitions from them begin too low, in a true metal by some tenths of an eV.", "The lowest plasmon is taken as the first energy at which ε₁ rises through zero with an ε₂ under 2, or under 5 if that zero is sharp. The strongest peak of energy loss can lie far higher. Over 8 eV ε₁ often grazes zero, so the plasmon can be many eV wide, and another zero could have counted. Its energy hasn't been tested against measurement."], "values": {"unscreened_plasma_energy_of_free_electrons_eV": 3.52, "polarisation_of_plasmon_and_onset": "none, as they are those of the mean ε", "lowest_plasmon_eV": 12.69, "interband_onset_eV": null, "reflectance_percent": {"450 nm": 59, "550 nm": 61, "633 nm": 64, "650 nm": 64}, "permittivity_at_633_nm": {"ε1": -5.9, "ε2": 32}, "dip_in_reflectance": {"wavelength_nm": 470, "reflectance_percent": 58}, "interband_ε2": {"0.5 eV": 30, "0.75 eV": 20, "1 eV": 19, "1.25 eV": 59, "1.5 eV": 60, "2 eV": 31, "3 eV": 23, "5 eV": 4.2}, "plasmonic_quality_−ε1/ε2_at_633_nm": 0.18, "colour_CIELAB": {"L*": 83, "a*": 2, "b*": 2, "C*": 3}, "sunlight_absorbed_by_an_opaque_piece_percent": 38, "daylight_through_a_10_nm_film_percent": 16, "width_of_hyperbolic_range_eV": 0.0, "absorption_of_a_small_sphere_in_water_um2_per_um3": {"400 to 700 nm": 11, "700 to 1350 nm": 2.3}, "mean_interband_ε2_from_800_to_2500_nm": 37}, "structure": {"cell": {"a": 4.584, "c": 8.87}, "sites": [["Au", "2b", "1/3", "2/3", 0], ["Pb", "2a", 0, 0, 0.1712], ["Sb", "2b", "1/3", "2/3", 0.4225]], "relaxed_in": "r²SCAN+rVV10", "starting_structure": "a calculated one, made by putting other elements into a structure from the Materials Project or the Crystallography Open Database and relaxing it with the learned potential PET-OMat"}, "ground_state": {"method": "r²SCAN+rVV10", "program": "dft", "energy_above_hull_meV_per_atom": 0, "magnetic_order": "none"}, "notes_on_the_results": {"notes": ["The mean ε₁ first rises through zero at 0.55 eV, but with an ε₂ of 36 that is too damped to count as a plasmon. The lowest zero that is sharp, or has little loss, is the plasmon at 12.69 eV.", "Up to 8 eV, the mean ε₂ of the transitions between bands has a local peak of 69 at 1.4 eV. It is already over 1 at 0.3 eV, the lowest energy that is looked at, so no onset is given. A clear window, in which it stays under 1 just above the plasmon, is looked for only where the plasmon lies under 5 eV.", "At 633 nm, depending on the polarisation, it reflects 66% across c and 60% along c, a contrast of 6 points.", "The absorption of a small sphere of it in water has no strong, clear peak between 0.5 and 5 eV, but rises to 116 μm² per μm³ by 5 eV. The sphere's plasmon needs ε₁ near −3.5 and a small ε₂.", "From 1.47 eV to 1.94 eV, ε₁ is negative for one polarisation and positive for another, and that is the widest of several such stretches. But to count as hyperbolic it has to be larger in size than ε₂ in both, and no such range is 0.05 eV wide. Within that stretch it comes nearest at 1.76 eV, where ε is −10 + 39i across c and 3.9 + 31i along c."]}, "run_times": {"this_property": ["r²SCAN+rVV10 single point with independent-particle optics (6 atoms, 500 k-points, 95 bands, k·p interpolation between the k-points): 77 s on 4 vCPUs (Intel Xeon)."]}}